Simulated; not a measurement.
{"formula": "Ba3Sr4Ca5", "space_group": "P-1", "property": "Bader charges", "method": {"name": "r²SCAN, with Bader's analysis of the density", "program": "our DFT code", "known_error": "In our tests on over 100 crystals, our DFT code's and VASP's mean charges of an element differed by 0.01 e in the median, and by about 0.3 e at most, in perchlorates, where our DFT code's match a calculation with all the electrons."}, "notes": ["Sites are numbered by element in the order of the structure's list, and are given only where an element's atoms differ by 0.05 e or more.", "A Bader charge is not an oxidation state: in a salt it's usually smaller, and in an alloy it also counts how the atoms share the space.", "Our own script averages the atoms' charges, and gives any maximum of the density on a bond between two like atoms of a non-metal or metalloid to those atoms."], "caution": "Some of these results are doubtful; see the notes after them.", "values": {"mean_charges_e": null}, "structure": {"cell": {"a": 7.266, "b": 10.262, "c": 10.347, "alpha": 65.11, "beta": 71.28, "gamma": 70.99}, "sites": [["Ba", "1a", 0, 0, 0], ["Ba", "2i", 0.2422, 0.3618, 0.6298], ["Sr", "2i", 0.0452, 0.3088, 0.1448], ["Sr", "2i", 0.1503, 0.8535, 0.4071], ["Ca", "1d", 0.5, 0, 0], ["Ca", "2i", 0.3981, 0.5871, 0.145], ["Ca", "2i", 0.4565, 0.8629, 0.6933]], "relaxed_in": "r²SCAN", "starting_structure": "a calculated one from the Alexandria database"}, "ground_state": {"method": "r²SCAN", "program": "our DFT code", "energy_above_hull_meV_per_atom": 60, "magnetic_order": "ferromagnetic", "kind_of_order_is_decided_in_this_method": false}, "notes_on_the_results": {"notes": ["A run for this analysis departs from the ground state's: a moment differs by 0.26 μB. So one of the two isn't converged, or they are in different states. For that reason its figures, which follow, don't count as the crystal's values.", "Bader charges, in e, as each element's mean: Ba +0.45, Sr +0.32 and Ca −0.53.", "Where an element's atoms differ, their charges by site are: Ba1 +0.06, Ba2 +0.65, Sr1 +0.27, Sr2 +0.37, Ca1 −1.10, Ca2 −0.41 and Ca3 −0.36.", "The atoms' regions have mean volumes, in Å³, of: Ba 50.6, Sr 48.0 and Ca 60.5.", "The remaining notes are on the crystal's structure and ground state.", "The magnetic order is undecided, since no order with opposed spins was tried. DFT often gives a metal weak moments that the real one lacks, so this one's may not be real."]}, "run_times": {"this_property": ["Our DFT code, r²SCAN single point with Bader charges (12 atoms, 175 k-points, spin-polarised): 1.7 h on 16 vCPUs (AMD EPYC)."]}}